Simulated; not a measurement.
{"formula": "Fe3NiB2", "space_group": "Fmm2", "property": "optical response and colour of a metal", "method": {"name": "r²SCAN", "program": "dft", "known_error": "In our tests on 21 metals, its reflectance near 633 nm missed the measured one by 4 percentage points in the median, but by 19 to 28 in copper, TiN and AuAl₂, and in an earlier test by 38 in VN."}, "notes": ["The spectrum is that of independent particles, without local fields or spin–orbit coupling. The free electrons' damping isn't calculated, but taken as 0.1 eV. The transitions between bands are smeared by 0.1 eV, and their lifetimes, which would smooth peaks and dips, are left out.", "A reflectance is a flat surface's at normal incidence, and the colour is that of its mirror reflection in daylight. They and ε are means over polarisations. The film is free-standing and has that mean ε, and the sunlight is AM1.5G. The sphere is far smaller than the wavelength, and a value for a range is a mean over photon energy.", "These are the figures of the magnetic order that is given, and can change much with that order. The plasma energy and colour can be far off if the moments are false.", "The lowest plasmon is taken as the first energy at which ε₁ rises through zero with an ε₂ under 2, or under 5 if that zero is sharp. The strongest peak of energy loss can lie far higher. Over 8 eV ε₁ often grazes zero, so the plasmon can be many eV wide, and another zero could have counted. Its energy hasn't been tested against measurement.", "The remaining notes are on the crystal's structure and ground state.", "r²SCAN puts the magnetic metals Cr, Fe and Co too low in energy beside many of their compounds, so one that has been made can seem unstable, most of all where that element is among its competing phases.", "r²SCAN can give a metal moments that are too large, or that the real one lacks, and can choose the wrong order."], "structure": {"cell": {"a": 4.2, "b": 7.152, "c": 7.188}, "sites": [["Fe", "4a", 0, 0, 0], ["Fe", "8c", 0, 0.165, 0.3367], ["Ni", "4a", 0, 0, 0.6656], ["B", "8b", 0.25, 0.25, 0.0872]], "relaxed_in": "r²SCAN", "starting_structure": "a calculated one from the Open Quantum Materials Database"}, "values": {"unscreened_plasma_energy_of_free_electrons_eV": 4.12, "least_unscreened_plasma_energy_over_polarisations_eV": 4.04, "polarisation_of_plasmon_and_onset": "none, as they are those of the mean ε", "lowest_plasmon_eV": 23.19, "interband_onset_eV": null, "reflectance_percent": {"450 nm": 53, "550 nm": 53, "633 nm": 53, "650 nm": 53}, "permittivity_at_633_nm": {"ε1": 1.5, "ε2": 21}, "interband_ε2": {"0.5 eV": 49, "0.75 eV": 55, "1 eV": 42, "1.25 eV": 32, "1.5 eV": 28, "2 eV": 21, "3 eV": 18, "5 eV": 8.5}, "colour_CIELAB": {"L*": 78, "a*": 0, "b*": 0, "C*": 0}, "sunlight_absorbed_by_an_opaque_piece_percent": 41, "daylight_through_a_10_nm_film_percent": 22, "width_of_hyperbolic_range_eV": 0.0, "absorption_of_a_small_sphere_in_water_um2_per_um3": {"400 to 700 nm": 13, "700 to 1350 nm": 4.9}, "mean_interband_ε2_from_800_to_2500_nm": 42}, "ground_state": {"method": "r²SCAN", "program": "dft", "energy_above_hull_meV_per_atom": 21, "magnetic_order": "ferromagnetic"}, "notes_on_the_results": {"notes": ["The free electrons' plasma energy is 4.12 eV (4.0 along a, 4.3 along b and 4.1 along c). The mean ε₁ first rises through zero at 0.63 eV, but with an ε₂ of 59 that is too damped to count as a plasmon. The lowest zero that is sharp, or has little loss, is the plasmon at 23.19 eV.", "Up to 8 eV, the mean ε₂ of the transitions between bands has a local peak of 55 at 0.7 eV. It is already over 1 at 0.3 eV, the lowest energy that is looked at, so no onset is given. A clear window, in which it stays under 1 just above the plasmon, is looked for only where the plasmon lies under 5 eV.", "At 633 nm, by axis, ε is 4.6 + 17i along a, −1.2 + 22i along b and 1.2 + 24i along c. Depending on the polarisation, it reflects 47% along a, 56% along b and 55% along c, a contrast of 9 points.", "The absorption of a small sphere of it in water has no strong, clear peak between 0.5 and 5 eV, but rises to 57 μm² per μm³ by 5 eV. The sphere's plasmon needs ε₁ near −3.5 and a small ε₂.", "From 5.33 eV to 8 eV, the highest that is looked at, ε₁ is negative for one polarisation and positive for another, and that is the widest of several such stretches. But to count as hyperbolic it has to be larger in size than ε₂ in both, and no such range is 0.05 eV wide. Within that stretch it comes nearest at 6.48 eV, where ε is 1.2 + 6.5i along a, −3.0 + 6.9i along b and −1.6 + 6.5i along c."]}, "run_times": {"this_property": ["r²SCAN single point with independent-particle optics (6 atoms, 12×12×12 k-mesh, 81 bands, k·p interpolation between the k-points, spin-polarised): 5.3 min on 4 vCPUs (AMD EPYC)."]}}